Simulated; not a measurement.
{"material": "amorphous La₈₄Al₁₆ oxide", "family": "amorphous high-κ oxides", "design": {"base": "La", "second": "Al", "second_percent": 16, "third": null, "third_percent": 0, "fourth": null, "fourth_percent": 0, "nitrogen": 0}, "nominal_atomic_percent": {"Al": 6.4, "La": 33.6, "O": 60.0}, "method": "One cell of this glass, which learned potentials quenched from the melt and DFT then relaxed. One cell's values scatter about the glass's. Springs kept the hot anions from pairing. So fast a quench leaves more disorder than a real glass has, and the composition may really crystallise or unmix. VASP then calculated the cells in r²SCAN+rVV10 at one k-point, without spin. A cell counts as relaxed if no force is over 0.15 eV/Å. A learned potential proposes how the ions follow a strain or a field, and directions in which it slides are pinned. That can leave one cell's modulus a fifth too high. The moduli are Voigt's averages, an upper bound. Neighbours are counted within 1.32 times the cation's usual distance to its three nearest anions, and their means are over the cations. The mean bond length averages each kind of bond's median. The formation energy is from the elements' crystals and molecules, whose runs had their own cutoff and k-meshes, with no correction. The electrons' responses are plain r²SCAN's. The spectrum is of independent electrons on a finer mesh, with the empty bands raised by HSE06's shift. Tauc's line is fitted where α is 30,000 to 200,000 per cm, and no gap is given where it ends well below the cells' lowest transitions. The index is at 633 nm, from ε∞ in a finite field, with that spectrum's dispersion.", "check_against_measurements": {"summary": "Against measurements on dense films and bulk glasses of oxides and oxynitrides, this method's mean error, and its root-mean-square error in a change, were: density 1% low and 5% (45 cases); Young's modulus 18% low and 21% (29 cases); index 1% high and 3% (34 cases); dielectric constant κ 3% low and 37% (76 cases); Tauc gap 13% low and 23% (31 cases, and 1 with no value). Over amorphous materials of all sorts, they were 1% high and 2% for 50 bond lengths, and 1% high and 13% for 53 coordination numbers. No formation energy or thermal conductivity was compared.", "properties": {"density": {"bar": "met", "least_change_taken_as_resolved": "12%"}, "Young's modulus": {"bar": "missed, with an error in a change of 21% (23% among films), against a bar of 11% and 64% for predicting no change", "least_change_taken_as_resolved": "26%"}, "refractive index": {"bar": "missed, with an error in a change of 4.1% among films, against a bar of 3.5% and 19% for predicting no change", "least_change_taken_as_resolved": "7%"}, "dielectric constant κ": {"bar": "missed, with an error in a change of 37% (45% among films), against a bar of 15% and 90% for predicting no change", "least_change_taken_as_resolved": "57%"}, "Tauc gap": {"bar": "missed, with an error in a change of 23%, against a bar of 9% and 39% for predicting no change", "least_change_taken_as_resolved": "26%"}, "mean bond length": {"bar": "missed, with an error in a change of 2.7% among films, against a bar of 2% and 22% for predicting no change", "least_change_taken_as_resolved": "4%"}, "mean coordination number": {"bar": "missed, with an error in a change of 13% (15% among films), against a bar of 10% and 69% for predicting no change", "least_change_taken_as_resolved": "17%"}}}, "known_limit": "In the comparison with measurements, five of nine films with much La or Zr had a calculated κ of 1.6 to 1.8 times the measured one, though two of LaLuO₃ had a third too little. So a rise in κ that comes from adding either may not be real.", "atoms_in_the_cell": {"Al": 6, "La": 34, "O": 60}, "density_g_per_cm3": 5.729, "youngs_modulus_gpa": 72.941, "mean_coordination": 5.9, "mean_bond_length_angstrom": 2.38, "formation_energy_ev_per_atom": -3.601, "bulk_modulus_gpa": 66.186, "shear_modulus_gpa": 27.706, "failures": [], "structure_from_the_learned_potential": {"cubic_cell_side_angstrom": 11.927, "positions_angstrom": {"Al": [[2.795, 5.513, 1.389], [9.378, 8.559, 3.729], [7.563, 5.579, 9.248], [4.994, 7.568, 5.027], [3.245, 11.114, 9.478], [1.403, 1.938, 10.481]], "La": [[3.558, 1.017, 4.054], [5.171, 0.507, 0.588], [4.387, 7.49, 8.375], [1.693, 11.44, 0.524], [10.292, 7.534, 9.466], [1.899, 8.193, 11.368], [8.195, 8.517, 6.721], [6.217, 3.819, 6.453], [7.307, 3.699, 11.903], [1.253, 5.356, 8.642], [9.856, 2.947, 8.754], [1.5, 8.628, 6.427], [6.369, 1.518, 9.06], [11.357, 11.516, 9.259], [4.871, 10.705, 6.667], [8.008, 10.475, 9.919], [6.685, 10.033, 3.276], [2.95, 2.022, 7.516], [10.682, 9.5, 0.56], [4.179, 4.346, 10.379], [8.764, 0.112, 6.614], [10.882, 4.927, 11.716], [7.802, 7.144, 0.728], [11.485, 11.238, 3.79], [2.588, 5.091, 5.243], [11.483, 2.411, 5.501], [2.918, 9.177, 3.109], [1.052, 3.023, 2.141], [7.263, 1.442, 3.686], [5.305, 4.442, 2.952], [0.182, 6.866, 2.645], [9.869, 1.296, 0.481], [10.836, 5.851, 5.994], [9.205, 4.348, 3.017]], "O": [[2.92, 6.502, 9.983], [3.479, 11.297, 2.199], [9.952, 3.836, 6.496], [11.868, 7.229, 7.665], [5.189, 2.114, 2.59], [4.339, 5.079, 0.694], [3.148, 0.213, 6.121], [8.459, 6.665, 8.157], [2.782, 4.586, 2.921], [11.67, 7.335, 11.43], [4.895, 5.814, 5.018], [11.493, 4.591, 3.985], [3.598, 8.614, 5.437], [3.489, 10.603, 11.142], [11.587, 1.716, 10.414], [3.983, 3.05, 5.454], [7.1, 10.482, 7.58], [7.232, 5.196, 1.783], [11.385, 11.703, 1.572], [1.18, 9.361, 1.454], [5.846, 5.99, 9.447], [2.535, 7.199, 1.723], [5.636, 11.612, 4.627], [11.008, 0.977, 7.271], [7.163, 3.72, 4.278], [1.203, 5.039, 0.757], [7.01, 1.658, 6.514], [6.554, 11.897, 10.818], [5.474, 2.524, 11.117], [8.223, 2.517, 1.776], [5.285, 8.199, 3.4], [9.812, 9.656, 8.293], [0.944, 6.952, 4.82], [5.954, 8.085, 6.424], [7.578, 3.875, 8.746], [4.747, 3.202, 8.272], [1.285, 10.03, 4.599], [10.868, 3.244, 1.479], [8.7, 0.751, 8.854], [1.974, 1.87, 0.226], [2.11, 3.29, 9.621], [9.273, 3.084, 11.057], [0.47, 9.991, 10.758], [11.002, 5.045, 9.37], [8.86, 8.593, 11.145], [9.707, 1.022, 4.516], [3.133, 9.636, 8.428], [10.931, 8.912, 3.053], [1.049, 1.356, 3.842], [9.323, 7.161, 4.796], [8.379, 8.702, 2.285], [2.773, 6.515, 7.179], [1.215, 3.874, 6.748], [8.352, 5.736, 10.854], [8.751, 9.897, 4.77], [6.939, 11.736, 1.879], [9.869, 11.239, 11.104], [9.923, 6.156, 1.628], [4.449, 0.175, 8.611], [1.903, 0.428, 9.58]]}}, "structure_relaxed_by_dft": {"cubic_cell_side_angstrom": 11.921, "positions_angstrom": {"Al": [[2.79, 5.487, 1.365], [9.401, 8.567, 3.739], [7.577, 5.595, 9.217], [4.998, 7.565, 4.996], [3.232, 11.086, 9.479], [1.421, 1.939, 10.48]], "La": [[3.537, 1.013, 4.068], [5.148, 0.54, 0.602], [4.374, 7.473, 8.319], [1.682, 11.436, 0.516], [10.308, 7.552, 9.456], [1.924, 8.187, 11.365], [8.207, 8.533, 6.722], [6.209, 3.837, 6.466], [7.287, 3.72, 11.907], [1.251, 5.347, 8.649], [9.838, 2.95, 8.746], [1.499, 8.624, 6.431], [6.363, 1.511, 9.065], [11.337, 11.527, 9.26], [4.871, 10.699, 6.676], [8.014, 10.486, 9.928], [6.685, 10.012, 3.292], [2.948, 2.016, 7.521], [10.689, 9.495, 0.563], [4.187, 4.357, 10.357], [8.764, 0.124, 6.61], [10.875, 4.917, 11.693], [7.842, 7.148, 0.756], [11.46, 11.239, 3.792], [2.57, 5.058, 5.243], [11.474, 2.415, 5.49], [2.898, 9.174, 3.114], [1.041, 2.998, 2.112], [7.239, 1.441, 3.694], [5.294, 4.45, 2.961], [0.188, 6.852, 2.651], [9.836, 1.299, 0.48], [10.811, 5.839, 6.021], [9.197, 4.345, 3.029]], "O": [[2.929, 6.504, 9.966], [3.45, 11.289, 2.197], [9.923, 3.823, 6.476], [11.868, 7.245, 7.662], [5.166, 2.125, 2.595], [4.337, 5.044, 0.684], [3.143, 0.214, 6.131], [8.489, 6.662, 8.122], [2.753, 4.582, 2.907], [11.683, 7.31, 11.407], [4.879, 5.81, 5.007], [11.494, 4.567, 4.008], [3.604, 8.595, 5.441], [3.475, 10.559, 11.143], [11.593, 1.742, 10.437], [3.981, 3.042, 5.452], [7.089, 10.477, 7.604], [7.225, 5.208, 1.804], [11.374, 11.725, 1.574], [1.174, 9.359, 1.453], [5.853, 6.004, 9.37], [2.525, 7.176, 1.696], [5.632, 11.587, 4.639], [11.007, 0.961, 7.25], [7.155, 3.716, 4.298], [1.213, 4.995, 0.708], [6.997, 1.66, 6.537], [6.55, 11.897, 10.841], [5.47, 2.537, 11.108], [8.187, 2.512, 1.778], [5.26, 8.197, 3.362], [9.813, 9.686, 8.288], [0.958, 6.943, 4.816], [5.989, 8.096, 6.358], [7.576, 3.884, 8.729], [4.744, 3.203, 8.27], [1.275, 10.051, 4.618], [10.843, 3.257, 1.486], [8.715, 0.749, 8.872], [2.019, 1.853, 0.224], [2.121, 3.296, 9.625], [9.244, 3.083, 11.044], [0.455, 9.973, 10.737], [10.983, 5.032, 9.333], [8.865, 8.596, 11.127], [9.698, 1.022, 4.507], [3.129, 9.608, 8.43], [10.954, 8.908, 3.055], [1.063, 1.386, 3.841], [9.338, 7.155, 4.785], [8.406, 8.729, 2.295], [2.764, 6.46, 7.169], [1.196, 3.846, 6.759], [8.343, 5.741, 10.831], [8.806, 9.911, 4.782], [6.9, 11.714, 1.901], [9.867, 11.238, 11.111], [9.935, 6.157, 1.635], [4.435, 0.163, 8.624], [1.897, 0.416, 9.591]]}}, "run_times": ["melt and quench on the learned potential PET-MAD-S 1.6 (with VASP's single points, to correct its pressure), 6 runs (100 atoms): 3,838 to 4,785 s each on 4 vCPUs (Intel Xeon).", "r²SCAN+rVV10 relaxation in VASP, 6 runs (100 atoms): 521 to 2,326 s each on 16 vCPUs (AMD EPYC, Intel Xeon).", "r²SCAN response to a field in VASP, 4 runs (100 atoms): 1,794 to 4,649 s each on 16 vCPUs (AMD EPYC, Intel Xeon).", "r²SCAN+rVV10 force constants in VASP, 4 runs (100 atoms): 1,650 to 4,526 s each on 16 vCPUs (AMD EPYC, Intel Xeon).", "r²SCAN+rVV10 elastic constants in VASP, 6 runs (100 atoms): 1,984 to 4,798 s each on 16 vCPUs (AMD EPYC, Intel Xeon).", "HSE06 levels in VASP, 4 runs (100 atoms): 392 to 621 s each on 16 vCPUs (AMD EPYC).", "r²SCAN optical spectrum in VASP, 4 runs (100 atoms): 1,079 to 1,886 s each on 16 vCPUs (AMD EPYC, Intel Xeon).", "r²SCAN response to a field in VASP (again, by damped steps, as the Born charges had missed their sum rule) (100 atoms): 3,095 s on 16 vCPUs (Intel Xeon)."]}